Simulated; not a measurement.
{"formula": "FeIrZn", "space_group": "Imm2", "property": "magnetic ground state among collinear orders", "method": {"name": "r²SCAN", "program": "dft", "known_error": "On metals of V to Ni other than oxides and halides in our tests, it told rightly whether a magnet has a net moment or is an antiferromagnet in 82 of 96, made strong magnets' net moments 14% too large on average, and gave moments to 13 of 22 that have no magnetic order. Its competing phases and elements may have used any of our builds. Put on one zero, their energies agreed within 0.13 meV per atom in nine of ten, but about one magnetic run in fifty ended in another state."}, "notes": ["The moments are spins alone, and a site's is that within a sphere whose radius is about 0.4 of its atom's shortest bond.", "The values with spin–orbit coupling rest on a further run, with no atom moved and the spins started along c. All the others leave it out.", "Moments that are too large can reverse the polarisation's sign, as they do in iron.", "r²SCAN puts the magnetic metals Cr, Fe and Co too low in energy beside many of their compounds, so one that has been made can seem unstable, most of all where that element is among its competing phases.", "In our tests r²SCAN made most magnetic metals' net moments too large, a few by over half. A weak moment can be several times too large, and even a large one may not be real."], "caution": "Some of these results are doubtful; see the notes after them.", "values": {"magnetic_order": "ferromagnetic", "kind_of_order_is_decided_in_this_method": true, "net_moment_μB_per_formula_unit": 3.72, "magnetisation_T": 1.07, "site_moments_μB": {"Fe": 3.21, "Ir": 0.6}, "spin_polarisation_at_fermi_level_percent": -47, "with_spin_orbit": {"sizes_of_spin_moments_μB": {"Fe": 3.2, "Ir": 0.58}, "net_spin_moment_μB_per_formula_unit": 3.69}, "without_it_on_the_same_k_points": {"sizes_of_spin_moments_μB": {"Fe": 3.21, "Ir": 0.6}, "net_spin_moment_μB_per_formula_unit": 3.73}, "list_of_orders": [{"order": "parallel spins", "energy_meV_per_magnetic_atom": 0}, {"order": "spins opposed in half of the Fe–Fe pairs at 2.82 Å and none at 3.62 Å", "energy_meV_per_magnetic_atom": 27}, {"order": "spins opposed in half of the Fe–Fe pairs at 2.82 Å and half at 3.62 Å", "energy_meV_per_magnetic_atom": 44}, {"order": "spins opposed in all of the Fe–Fe pairs at 2.82 Å and all at 3.62 Å", "energy_meV_per_magnetic_atom": 56}]}, "structure": {"cell": {"a": 2.821, "b": 3.619, "c": 7.91}, "sites": [["Fe", "2a", 0, 0, 0], ["Ir", "2a", 0, 0, 0.3377], ["Zn", "2a", 0, 0, 0.6714]], "relaxed_in": "r²SCAN", "starting_structure": "a calculated one from the Alexandria database"}, "ground_state": {"method": "r²SCAN", "program": "dft", "energy_above_hull_meV_per_atom": 94}, "notes_on_the_results": {"notes": ["By their coarse meshes of k-points, the list's energies can be several meV off.", "The polarisation is averaged over about 0.1 eV, and is negative since it favours the minority spin.", "This is the lowest state found from 11 collinear starts. The list's distances and energies, per Fe, are from rougher runs with fewer k-points, on the structure relaxed from parallel spins. With the two compared states relaxed and with the full k-points, the best other state of short period (spins opposed in all of the pairs at 2.82 Å and all at 3.62 Å) lies 54 meV per Fe higher. An order that turns over less often, as with two layers up and two down, or unevenly, as with one spin in four, lies closer to parallel spins, at +22 meV per Fe with the full k-points, but isn't counted as the best other state. At least one more order whose period is longer than the shortest in its direction lies closer too, and isn't counted either. The list leaves out further states, from +62 up."]}}